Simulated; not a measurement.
{"formula": "BaSr2In2O6", "space_group": "I4mm", "property": "refractive index and optical absorption", "method": {"name": "r²SCAN by independent particles, moved to HSE06's gap, without excitons, local fields, phonons or spin–orbit coupling", "program": "dft", "known_error": "In our tests on 54 crystals with direct gaps over 1.2 eV, it missed the refractive index measured below the gap by 3% on average, while Abbe numbers were about a quarter too high, and absorption near the edge was often only half the measured."}, "notes": ["The onsets share the error of HSE06's gap. In our tests on 31 oxides and halides of Zn, Cd, Ga, In, Ge, Sn or Sb, HSE06's gap was nearly always narrower than the measured one, by 0.55 eV on average.", "The remaining notes are on the crystal's structure and ground state.", "The gap of an oxide of Zn, Cd, In or tetravalent Sn in r²SCAN is often half the real one."], "caution": "Some of these results are doubtful; see the notes after them.", "values": {"refractive_index_at_long_wavelengths": 1.94, "electronic_permittivity": 3.78, "refractive_index_at_589_nm": 2.01, "refractive_index_at_589_nm_by_polarisation": {"across c": 2.02, "along c": 1.98}, "birefringence_at_long_wavelengths": 0.031, "birefringence_at_589_nm": 0.042, "abbe_number": null, "onset_of_direct_absorption_at_1_per_μm_eV": 3.09, "onset_above_band_gap_eV": 0.91, "onset_of_direct_absorption_at_10_per_μm_eV": 5.02, "direct_absorption_at_589_nm_per_μm": 0, "efficiency_of_an_ideal_solar_cell_0.5_μm_thick_by_direct_absorption_percent": 2.4}, "structure": {"cell": {"a": 4.143, "c": 20.713}, "sites": [["Ba", "2a", 0, 0, 0], ["Sr", "2a", 0, 0, 0.1837], ["Sr", "2a", 0, 0, 0.3643], ["In", "2a", 0, 0, 0.5843], ["In", "2a", 0, 0, 0.7811], ["O", "2a", 0, 0, 0.4827], ["O", "2a", 0, 0, 0.8807], ["O", "4b", 0, 0.5, 0.1057], ["O", "4b", 0, 0.5, 0.2637]], "relaxed_in": "r²SCAN", "starting_structure": "a calculated one from the Materials Project"}, "ground_state": {"method": "r²SCAN", "program": "dft", "energy_above_hull_meV_per_atom": 46, "magnetic_order": "none"}, "notes_on_the_results": {"notes": ["Every transition is moved up by 0.89 eV, which makes the least direct gap 3.06 eV, as in HSE06. The band gap in HSE06 is 2.18 eV, and without phonons nothing is absorbed between the two.", "The transition across r²SCAN's least direct gap, at Γ, is allowed: its Kane energy 2|p|²/m is 1.22 eV, as a mean over polarisations (0.00 across c and 3.7 along c). Another strong transition lies only 0.04 eV higher, and isn't counted.", "The polarisations' onsets lie close together: their spread, from where one reaches 1 per μm to where all do, is 0.04 eV.", "Up to 10 eV, the mean ε₂, smoothed, has peaks of 1.1 at 3.5 eV, 5.0 at 8.2 eV and 3.7 at 9.3 eV.", "The mean index rises by 0.0586 from 656 to 486 nm, for an Abbe number of 17.2, which doesn't count, since with phonons the crystal would absorb some of that light across its indirect gap.", "Sunlight (AM1.5G) offers 11.0 mA/cm² above the band gap of 2.18 eV, of which a film 500 nm thick on a mirror, with no reflection at its front, absorbs 1.4 by direct transitions. With only the radiative loss of a perfect absorber with that gap, a film's efficiency would be 2.4%. With so indirect a gap a real film also absorbs with a phonon's help, as silicon does, and could be far more efficient."]}, "run_times": {"this_property": ["HSE06 single point with band energies (11 atoms, 147 k-points, bands at 3 k-points): 62 s on 16 vCPUs (AMD EPYC).", "r²SCAN single point with independent-particle optics, 2 runs (11 atoms, 100 k-points): 16 s (1 k-point for the optics, 32 empty bands) and 3.1 min (52 empty bands) on 4 vCPUs (AMD EPYC).", "Together these used 30 vCPU-minutes."]}}